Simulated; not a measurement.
{"formula": "Ti2NiB2", "space_group": "P4/mbm", "property": "Bader charges", "method": {"name": "r²SCAN, with Bader's analysis of the density", "program": "our DFT code", "known_error": "In our tests on over 100 crystals, our DFT code's and VASP's mean charges of an element differed by 0.01 e in the median, and by about 0.3 e at most, in perchlorates, where our DFT code's match a calculation with all the electrons."}, "notes": ["A Bader charge is not an oxidation state: in a salt it's usually smaller, and in an alloy it also counts how the atoms share the space.", "Our own script averages the atoms' charges, and gives any maximum of the density on a bond between two like atoms of a non-metal or metalloid to those atoms.", "Electrons between the atoms, as in an electride, count as an atom's unless the density has a maximum there."], "caution": "The crystal's structure or ground state is in some doubt; see the notes after the results.", "structure": {"cell": {"a": 5.503, "c": 3.416}, "sites": [["Ti", "4g", 0.1757, 0.6757, 0], ["Ni", "2b", 0, 0, 0.5], ["B", "4h", 0.3824, 0.8824, 0.5]], "relaxed_in": "r²SCAN", "starting_structure": "a calculated one from the Alexandria database"}, "values": {"mean_charges_e": {"Ti": 1.47, "Ni": -0.62, "B": -1.16}, "mean_basin_volumes_Å3": {"Ti": 8.8, "Ni": 13.0, "B": 10.5}}, "ground_state": {"method": "r²SCAN", "program": "our DFT code", "energy_above_hull_meV_per_atom": 58, "magnetic_order": "none"}, "notes_on_the_results": {"notes": ["The remaining notes are on the crystal's structure and ground state.", "Another structure of this formula, one from Alexandria in space group Cmmm, lies 33 meV per atom below the crystal."]}, "run_times": {"this_property": ["Our DFT code, r²SCAN single point with Bader charges (10 atoms, 882 k-points): 23 s on 4 vCPUs (AMD EPYC)."]}}